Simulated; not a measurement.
{"formula": "KRu2O8", "space_group": "C2/m", "property": "Bader charges", "method": {"name": "r²SCAN, with Bader's analysis of the density", "program": "our DFT code", "known_error": "In our tests on over 100 crystals, our DFT code's and VASP's mean charges of an element differed by 0.01 e in the median, and by about 0.3 e at most, in perchlorates, where our DFT code's match a calculation with all the electrons."}, "notes": ["Sites are numbered by element in the order of the structure's list, and are given only where an element's atoms differ by 0.05 e or more.", "A Bader charge is not an oxidation state: in a salt it's usually smaller, and in an alloy it also counts how the atoms share the space.", "Our own script averages the atoms' charges, and gives any maximum of the density on a bond between two like atoms of a non-metal or metalloid to those atoms.", "Electrons between the atoms, as in an electride, count as an atom's unless the density has a maximum there.", "The remaining notes are on the crystal's structure and ground state.", "Without a U, r²SCAN can turn an insulating oxide or halide with moments into a metal.", "r²SCAN can give a metal moments that are too large, or that the real one lacks, and can choose the wrong order."], "values": {"mean_charges_e": {"K": 0.91, "Ru": 2.35, "O": -0.7}, "charges_of_unlike_sites_e": {"O1": -0.76, "O2": -0.69, "O3": -0.68}, "mean_basin_volumes_Å3": {"K": 20.0, "Ru": 11.3, "O": 17.5}}, "structure": {"cell": {"a": 10.837, "b": 5.48, "c": 6.82, "beta": 112.43}, "sites": [["K", "2a", 0, 0, 0], ["Ru", "4i", 0.2108, 0, 0.6973], ["O", "4i", 0.1602, 0, 0.4269], ["O", "4i", 0.3804, 0, 0.812], ["O", "8j", 0.1485, 0.2484, 0.7774]], "relaxed_in": "r²SCAN", "starting_structure": "a calculated one from the Alexandria database"}, "ground_state": {"method": "r²SCAN", "program": "our DFT code", "energy_above_hull_meV_per_atom": 57, "magnetic_order": "ferromagnetic"}, "notes_on_the_results": {"notes": ["The basins leave out 2% of the cell, where the density is under 0.001 electrons per bohr³.", "The remaining notes are on the crystal's structure and ground state.", "The ground state's Fermi level lies about 0.2 eV above a gap of about 2.5 eV, with 1 electron between them for every 11 atoms."]}, "run_times": {"this_property": ["Our DFT code, r²SCAN single point with Bader charges (11 atoms, 480 k-points, spin-polarised): 41 s on 16 vCPUs (Intel Xeon)."]}}